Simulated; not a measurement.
{"series": "A metal's adatom takes a ligand from the terrace and desorbs (the metal and its face: Nb on Nb(110); the element that it takes: F; the atoms of that element that it already has: 2; the atoms of that element on the cell's terrace: 9)", "what_changes": "its other ligands, which are O atoms", "about": "These values are gathered from the members' own records, and the series may have further members that aren't given here. A pair of members is compared in the methods that have both. The methods disagree on it if two put it in opposite orders, each by more than any stated margin, and it's otherwise too close to tell if one is within that margin. Signs are counted likewise. A percentage is null where the mean size is within the margin. Agreement between methods doesn't show that they're right.", "quantities": [{"quantity": "the barrier to the ligand's uptake, from the lowest earlier minimum, in eV", "methods_and_checks": ["Plane-wave PAW DFT on slabs in the DFT code, with no zero-point terms. A learned potential proposed the structures, r²SCAN+rVV10 converged them, and any other method is a single point on those. This sort of step hasn't been checked against measurements. In a related check of 14 measured bonds of H, O, Cl and I atoms to metals, r²SCAN+rVV10 overbound by a mean 12% (28% in the four with a halogen), where RPBE erred by 5%. RPBE has no dispersion term, so can put a state that dispersion binds, as it does a large adsorbed molecule, far too high. The methods' agreement is therefore also counted without it. Each member's path starts from just one arrangement. So a difference of several tenths of an eV, or as much as a barrier itself, may only reflect the side from which the ligand comes, or a missed path."], "members": [{"member": "0", "note": "Its own record lists a doubt. Its path ends 0.18 eV above the lowest adsorbed product found.", "r²SCAN+rVV10": 0.74, "rev-vdW-DF2": 0.67, "RPBE": 0.66}, {"member": "1", "note": "Its own record lists a doubt. It counts from a form of the surface 0.58 eV below the prepared one. Its path ends 0.37 eV above the lowest adsorbed product found.", "r²SCAN+rVV10": 0.58, "rev-vdW-DF2": 0.5, "RPBE": 0.51}], "agreement": {"margin": 0.03, "all methods but RPBE": {"on_each_member's_sign": {"agree": 2, "disagree": 0}, "on_each_pair's_order": {"agree": 1, "disagree": 0}}, "all methods": {"on_each_member's_sign": {"agree": 2, "disagree": 0}, "on_each_pair's_order": {"agree": 1, "disagree": 0}}, "rev-vdW-DF2 against r²SCAN+rVV10": {"on_each_member's_sign": {"agree": 2, "disagree": 0}, "on_each_pair's_order": {"agree": 1, "disagree": 0}, "mean_difference": -0.075, "mean_absolute_difference_as_percent_of_the_mean_size": 11.4, "mean_absolute_difference_in_changes_between_members_as_percent_of_their_mean_size": 6.3}, "RPBE against r²SCAN+rVV10": {"on_each_member's_sign": {"agree": 2, "disagree": 0}, "on_each_pair's_order": {"agree": 1, "disagree": 0}, "mean_difference": -0.075, "mean_absolute_difference_as_percent_of_the_mean_size": 11.4, "mean_absolute_difference_in_changes_between_members_as_percent_of_their_mean_size": 6.3}}}, {"quantity": "the reaction energy of the ligand's uptake, to the lowest adsorbed product found, in eV", "methods_and_checks": ["Plane-wave PAW DFT on slabs in the DFT code, with no zero-point terms. A learned potential proposed the structures, r²SCAN+rVV10 converged them, and any other method is a single point on those. This sort of step hasn't been checked against measurements. In a related check of 14 measured bonds of H, O, Cl and I atoms to metals, r²SCAN+rVV10 overbound by a mean 12% (28% in the four with a halogen), where RPBE erred by 5%. RPBE has no dispersion term, so can put a state that dispersion binds, as it does a large adsorbed molecule, far too high. The methods' agreement is therefore also counted without it."], "members": [{"member": "0", "note": "Its own record lists a doubt.", "r²SCAN+rVV10": 0.49, "rev-vdW-DF2": 0.47, "RPBE": 0.34}, {"member": "1", "note": "Its own record lists a doubt. It counts from a form of the surface 0.58 eV below the prepared one.", "r²SCAN+rVV10": 0.09, "rev-vdW-DF2": 0.04, "RPBE": 0.03}], "agreement": {"margin": 0.03, "all methods but RPBE": {"on_each_member's_sign": {"agree": 2, "disagree": 0}, "on_each_pair's_order": {"agree": 1, "disagree": 0}}, "all methods": {"on_each_member's_sign": {"agree": 1, "disagree": 0, "too_close_to_tell": 1}, "on_each_pair's_order": {"agree": 1, "disagree": 0}}, "rev-vdW-DF2 against r²SCAN+rVV10": {"on_each_member's_sign": {"agree": 2, "disagree": 0}, "on_each_pair's_order": {"agree": 1, "disagree": 0}, "mean_difference": -0.035, "mean_absolute_difference_as_percent_of_the_mean_size": 12.1, "mean_absolute_difference_in_changes_between_members_as_percent_of_their_mean_size": 7.5}, "RPBE against r²SCAN+rVV10": {"on_each_member's_sign": {"agree": 1, "disagree": 0, "too_close_to_tell": 1}, "on_each_pair's_order": {"agree": 1, "disagree": 0}, "mean_difference": -0.105, "mean_absolute_difference_as_percent_of_the_mean_size": 36.2, "mean_absolute_difference_in_changes_between_members_as_percent_of_their_mean_size": 22.5}}}, {"quantity": "the desorption energy of the lowest adsorbed product found, in eV", "methods_and_checks": ["Plane-wave PAW DFT on slabs in the DFT code, with no zero-point terms. A learned potential proposed the structures, r²SCAN+rVV10 converged them, and any other method is a single point on those. This sort of step hasn't been checked against measurements. In a related check of 14 measured bonds of H, O, Cl and I atoms to metals, r²SCAN+rVV10 overbound by a mean 12% (28% in the four with a halogen), where RPBE erred by 5%. RPBE has no dispersion term, so can put a state that dispersion binds, as it does a large adsorbed molecule, far too high. The methods' agreement is therefore also counted without it."], "members": [{"member": "0", "note": "Its own record lists a doubt.", "r²SCAN+rVV10": 3.4, "rev-vdW-DF2": 3.11, "RPBE": 1.83}, {"member": "1", "note": "Its own record lists a doubt.", "r²SCAN+rVV10": 3.58, "rev-vdW-DF2": 2.92, "RPBE": 1.35}], "agreement": {"margin": 0.03, "all methods but RPBE": {"on_each_member's_sign": {"agree": 2, "disagree": 0}, "on_each_pair's_order": {"agree": 0, "disagree": 1}}, "all methods": {"on_each_member's_sign": {"agree": 2, "disagree": 0}, "on_each_pair's_order": {"agree": 0, "disagree": 1}}, "rev-vdW-DF2 against r²SCAN+rVV10": {"on_each_member's_sign": {"agree": 2, "disagree": 0}, "on_each_pair's_order": {"agree": 0, "disagree": 1}, "mean_difference": -0.475, "mean_absolute_difference_as_percent_of_the_mean_size": 13.6, "mean_absolute_difference_in_changes_between_members_as_percent_of_their_mean_size": 205.6}, "RPBE against r²SCAN+rVV10": {"on_each_member's_sign": {"agree": 2, "disagree": 0}, "on_each_pair's_order": {"agree": 0, "disagree": 1}, "mean_difference": -1.9, "mean_absolute_difference_as_percent_of_the_mean_size": 54.4, "mean_absolute_difference_in_changes_between_members_as_percent_of_their_mean_size": 366.7}}}, {"quantity": "the reaction energy, to the product in the gas, in eV", "methods_and_checks": ["Plane-wave PAW DFT on slabs in the DFT code, with no zero-point terms. A learned potential proposed the structures, r²SCAN+rVV10 converged them, and any other method is a single point on those. This sort of step hasn't been checked against measurements. In a related check of 14 measured bonds of H, O, Cl and I atoms to metals, r²SCAN+rVV10 overbound by a mean 12% (28% in the four with a halogen), where RPBE erred by 5%. RPBE has no dispersion term, so can put a state that dispersion binds, as it does a large adsorbed molecule, far too high. The methods' agreement is therefore also counted without it."], "members": [{"member": "0", "note": "Its own record lists a doubt.", "r²SCAN+rVV10": 3.89, "rev-vdW-DF2": 3.57, "RPBE": 2.18}, {"member": "1", "note": "Its own record lists a doubt. It counts from a form of the surface 0.58 eV below the prepared one.", "r²SCAN+rVV10": 3.67, "rev-vdW-DF2": 2.96, "RPBE": 1.39}], "agreement": {"margin": 0.03, "all methods but RPBE": {"on_each_member's_sign": {"agree": 2, "disagree": 0}, "on_each_pair's_order": {"agree": 1, "disagree": 0}}, "all methods": {"on_each_member's_sign": {"agree": 2, "disagree": 0}, "on_each_pair's_order": {"agree": 1, "disagree": 0}}, "rev-vdW-DF2 against r²SCAN+rVV10": {"on_each_member's_sign": {"agree": 2, "disagree": 0}, "on_each_pair's_order": {"agree": 1, "disagree": 0}, "mean_difference": -0.515, "mean_absolute_difference_as_percent_of_the_mean_size": 13.6, "mean_absolute_difference_in_changes_between_members_as_percent_of_their_mean_size": 177.3}, "RPBE against r²SCAN+rVV10": {"on_each_member's_sign": {"agree": 2, "disagree": 0}, "on_each_pair's_order": {"agree": 1, "disagree": 0}, "mean_difference": -2.0, "mean_absolute_difference_as_percent_of_the_mean_size": 52.8, "mean_absolute_difference_in_changes_between_members_as_percent_of_their_mean_size": 259.1}}}]}